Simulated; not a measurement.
{"formula": "RbFeNpN3", "space_group": "P-1", "property": "band gap", "method": {"name": "HSE06, without phonons or spin–orbit coupling", "program": "dft", "known_error": "We have no test on such magnets, and in our tests on four magnetic dioxides of actinides HSE06 missed the measured gap by 0.3 eV on average."}, "notes": ["Whether the gap is direct is judged in the zone of the magnetic cell, which is twice as large as the crystal's primitive cell and folds its bands.", "HSE06 can open a false gap in a magnetic chalcogenide, pnictide or intermetallic compound of V, Cr, Fe, Co or Ni that is really a metal, or make a real gap far too wide: in one of our tests three times the measured one.", "Spin–orbit coupling, which is left out, splits a partly filled f shell, and may change this gap markedly.", "The remaining notes are on the crystal's structure and ground state.", "A partly filled 5f shell has several states in r²SCAN, and a calculation can end in one that is up to 0.1 eV per atom above the lowest, with another gap and another ranking of the magnetic orders. An order of the 5f electrons can distort a crystal far more here than it really does: in our tests it strained a cubic one by 3.5%.", "The ground state's moments on neptunium are the spins alone, without the orbital moments that spin–orbit coupling brings. The real moments on neptunium, and their order, may be quite different, or they may vanish.", "r²SCAN puts the filled 5f levels of neptunium too high and the empty ones too low, so the real gap may be much wider than r²SCAN's.", "r²SCAN can choose the wrong magnetic order, or give one to a crystal that really has none."], "values": {"band_gap_eV": 1.68, "gap_type": "direct", "least_direct_gap_eV": 1.68, "band_gap_with_spin_orbit_eV": null}, "structure": {"cell": {"a": 3.488, "b": 7.984, "c": 8.316, "alpha": 73.41, "beta": 89.02, "gamma": 86.88}, "sites": [["Rb", "2i", 0.2354, 0.2021, 0.2724], ["Fe", "2i", 0.2284, 0.0845, 0.9041], ["Np", "2i", 0.2709, 0.6599, 0.3438], ["N", "2i", 0.1864, 0.168, 0.6626], ["N", "2i", 0.2703, 0.8455, 0.046], ["N", "2i", 0.2871, 0.515, 0.6362]], "relaxed_in": "r²SCAN", "starting_structure": "a calculated one from the Alexandria database"}, "ground_state": {"method": "r²SCAN", "program": "dft", "energy_above_hull_meV_per_atom": 12, "band_gap_eV": 0.47, "band_gap_with_spin_orbit_eV": 0.42, "magnetic_order": "antiferromagnetic"}, "notes_on_the_results": {"notes": ["HSE06 with spin–orbit coupling isn't set up here for magnets. The change that the coupling makes in r²SCAN would leave a gap of 1.63 eV, but what it does to this partly filled shell there needn't hold in HSE06.", "The remaining notes are on the crystal's structure and ground state.", "The crystal's relaxation began in space group P2_1/m with 12 atoms in the primitive cell, and didn't keep that symmetry."]}, "run_times": {"this_property": ["HSE06 single point with band energies, 2 runs (24 atoms, 3×3×3 k-mesh, bands at 7 k-points, spin-polarised): 20 to 25 min each on 32 vCPUs (Intel Xeon).", "PBEsol+U single point, 2 runs (24 atoms, 8 k-points, spin-polarised): 46 to 75 s each on 4 vCPUs (Intel Xeon).", "PBEsol+U search for the lowest filling of the orbitals (24 atoms, 8 k-points, spin-polarised, light settings): 78 s on 4 vCPUs (Intel Xeon).", "Together these used 24 vCPU-hours."]}}